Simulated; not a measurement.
{"formula": "Rb3InSi5O12(OH)2", "space_group": "Cc", "property": "elastic stiffness", "method": {"name": "r²SCAN, from the stresses under strains of about 1% with the atoms relaxed, at 0 K", "program": "dft", "known_error": "In our tests of r²SCAN on semiconductors and insulators without moments, the bulk modulus was typically 6% from the measured one (167 crystals), and the shear modulus 4%, mostly too high (57)."}, "notes": ["The constants are the independent ones, in Voigt's notation, with x along a and y in the plane of a and b.", "The first three moduli are a polycrystal's, as Hill's means of Reuss's and Voigt's bounds, and they give the sound speeds and the Debye temperature. The hydrostatic bulk modulus is a single crystal's, in the limit of zero pressure. The minimum conductivity is Cahill's estimate of what vibrations alone would carry in the same solid fully disordered, at high temperature, and isn't the crystal's.", "An elastically stable crystal can still have unstable vibrations.", "The remaining notes are on the crystal's structure and ground state.", "The gap in r²SCAN is typically 20 to 30% too narrow, by our tests."], "structure": {"cell": {"a": 9.098, "b": 11.565, "c": 13.94, "beta": 102.86}, "sites": [["Rb", "4a", 0, 0.0039, 0], ["Rb", "4a", 0.0229, 0.2289, 0.266], ["Rb", "4a", 0.0569, 0.2212, 0.7362], ["In", "4a", 0.2491, 0.2478, 0.5277], ["H", "4a", 0.156, 0.4316, 0.4197], ["H", "4a", 0.2933, 0.421, 0.3281], ["Si", "4a", 0.1058, 0.327, 0.0088], ["Si", "4a", 0.2181, 0.4979, 0.1749], ["Si", "4a", 0.3487, 0.0463, 0.3727], ["Si", "4a", 0.362, 0.1759, 0.9818], ["Si", "4a", 0.3679, 0.0025, 0.1633], ["O", "4a", 0.0062, 0.2439, 0.5073], ["O", "4a", 0.0216, 0.4171, 0.9239], ["O", "4a", 0.0498, 0.4828, 0.1981], ["O", "4a", 0.2066, 0.2503, 0.9492], ["O", "4a", 0.2281, 0.4006, 0.0901], ["O", "4a", 0.2268, 0.1107, 0.4183], ["O", "4a", 0.2301, 0.3741, 0.4131], ["O", "4a", 0.2557, 0.3757, 0.6431], ["O", "4a", 0.2713, 0.1124, 0.6389], ["O", "4a", 0.3198, 0.0728, 0.2544], ["O", "4a", 0.3393, 0.4578, 0.2748], ["O", "4a", 0.3394, 0.0949, 0.0731], ["O", "4a", 0.3507, 0.0949, 0.8837], ["O", "4a", 0.4924, 0.2495, 0.5533]], "relaxed_in": "r²SCAN", "starting_structure": "a measured one from the Crystallography Open Database"}, "values": {"bulk_modulus_GPa": 47.6, "shear_modulus_GPa": 28.6, "young_modulus_GPa": 71.5, "poisson_ratio": 0.25, "elastically_stable": true, "elastic_constants_GPa": {"C11": 102, "C12": 44.9, "C13": 17.1, "C22": 96.8, "C23": 19.3, "C33": 92.4, "C44": 23.0, "C55": 19.2, "C66": 45.8, "C15": -1.1, "C25": -7.0, "C35": -16.2, "C46": -7.9}, "density_g_per_cm3": 3.43, "hydrostatic_bulk_modulus_GPa": 44.7, "bulk_modulus_bounds_GPa": [44.7, 50.5], "shear_modulus_bounds_GPa": [25.6, 31.6], "universal_anisotropy_index": 1.3, "bulk_over_shear_modulus": 1.66, "young_moduli_along_x_y_z_GPa": [80.1, 74.4, 75.6], "linear_compressibilities_along_x_y_z_per_TPa": [5.22, 6.65, 10.5], "longitudinal_sound_speed_km_per_s": 5.0, "transverse_sound_speed_km_per_s": 2.89, "mean_sound_speed_km_per_s": 3.21, "debye_temperature_K": 394, "minimum_lattice_thermal_conductivity_W_per_m_K": 1.0}, "ground_state": {"method": "r²SCAN", "program": "dft", "energy_above_hull_meV_per_atom": 0, "magnetic_order": "none"}, "run_times": {"this_property": ["r²SCAN relaxation in a fixed cell for the elastic constants, 9 runs (50 atoms, 30 k-points): from 40 s (4 steps) to 3.4 min (8 steps) on 16 vCPUs, summing to 13 min."]}}